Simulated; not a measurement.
{"formula": "C6H6ClN", "space_group": "P2_1/c", "property": "spin–orbit splittings at the band edges", "method": {"name": "r²SCAN with spin–orbit coupling", "program": "dft", "known_error": "In our tests on 11 semiconductors with no atom heavier than tellurium, r²SCAN's split-off energies were typically 5% under the measured ones (in Carrier and Wei, arXiv:cond-mat/0403409), while its gaps are usually too narrow, and its spin splittings have had only one test against measurement (Sakano et al., arXiv:1205.3005)."}, "notes": ["The bands, and so the gap, were made self-consistent with spin–orbit coupling, with no atom moved.", "The crystal has an inversion, which with time reversal keeps every level twofold, so no band's spins are split.", "Coordinates of k are in the reciprocal axes of the conventional cell.", "The remaining notes are on the crystal's structure and ground state.", "In a crystal of molecules, the gap in r²SCAN+rVV10 was typically 35 to 45% narrower than by G₀W₀ in our tests."], "structure": {"cell": {"a": 6.49, "b": 9.902, "c": 8.871, "beta": 93.55}, "sites": [["C", "4e", 0.0136, 0.1706, 0.0667], ["C", "4e", 0.057, 0.0312, 0.2859], ["C", "4e", 0.1412, 0.119, 0.1842], ["C", "4e", 0.1514, 0.499, 0.235], ["C", "4e", 0.1931, 0.632, 0.4454], ["C", "4e", 0.3359, 0.6828, 0.5709], ["H", "4e", 0.0738, 0.2379, -0.0165], ["H", "4e", 0.1515, 0.5132, 0.878], ["H", "4e", 0.2223, 0.0701, 0.6584], ["H", "4e", 0.2547, 0.7204, 0.666], ["H", "4e", 0.3039, 0.1449, 0.1949], ["H", "4e", 0.4509, 0.6071, 0.6064], ["N", "4e", 0.2754, 0.5478, 0.3473], ["Cl", "4e", 0.4802, 0.6733, 1.0047]], "relaxed_in": "r²SCAN+rVV10", "starting_structure": "a measured one from the Crystallography Open Database"}, "values": {"r²SCAN_gap_without_the_coupling_eV": 4.0, "r²SCAN_gap_with_the_coupling_eV": 4.0, "valence_top_at": "zone-boundary point k = (0.5, 0, 0)", "conduction_bottom_at": "near k = (0.33, 0.42, 0.33)", "valence_spin_splitting_meV": 0, "valence_spin_splitting_coefficient_α_eV_Å": 0, "conduction_spin_splitting_meV": 0, "conduction_spin_splitting_coefficient_α_eV_Å": 0}, "ground_state": {"method": "r²SCAN+rVV10", "program": "dft", "energy_above_hull_meV_per_atom": 283, "magnetic_order": "none"}, "notes_on_the_results": {"notes": ["Without the coupling, neither edge is a threefold level that lies clear of the other bands, so no split-off energy is given.", "The remaining notes are on the crystal's structure and ground state.", "Its volume ends 7% smaller than in the measured structure from which it began. The calculation leaves out thermal and zero-point expansion.", "Another structure of this formula, a measured one (COD 1520159) in space group Pnma, made of separate C₆H₆NCl molecules whose atoms are bonded differently, lies 31 meV per atom below the crystal."]}, "run_times": {"this_property": ["r²SCAN single point, 2 runs (56 atoms): 4 s (20 k-points) and 8 s (72 k-points) on 16 vCPUs (AMD EPYC).", "r²SCAN single point with band energies, 3 runs (56 atoms, 20 k-points): from 7 s (bands at 27 k-points) to 21 s (bands at 68 k-points) on 16 vCPUs, summing to 45 s.", "r²SCAN+SOC single point with band energies (56 atoms, 20 k-points, with a search for the band edges over many further k-points): 17 s on 16 vCPUs (AMD EPYC).", "Together these used 20 vCPU-minutes."]}}